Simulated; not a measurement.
{"formula": "Rb2CoF6", "space_group": "Fm-3m", "property": "lattice thermal conductivity", "of": {"temperature_K": 600}, "method": {"name": "the phonons' Boltzmann equation with three-phonon, four-phonon and isotope scattering but none by spins, and wave-like tunnelling between branches, on forces from r²SCAN+U", "program": "The DFT code, phono3py 4.13 and FourPhonon 1.3, with our own scripts for the force constants", "known_error": "In our tests near 300 K, some in PBEsol, crystals that were too anharmonic for this method or had imaginary modes came out at 0.3 to 4 times the measured value."}, "notes": ["The crystal is taken as perfectly ordered, and any mixing of its elements on one kind of site, as in a solid solution, would usually lower the conductivity, and greatly if their masses differ widely.", "Wavevectors q are in the reciprocal axes of the conventional cell.", "The remaining notes are on the crystal's structure and ground state.", "In our tests on five chlorides and bromides, the gap in r²SCAN with a U was up to 1.5 eV too narrow. We have tested no fluoride, whose gap may be several eV too narrow.", "r²SCAN+U can choose the wrong magnetic order, or give one to a crystal that really has none.", "With a U, an order of the d orbitals can distort a crystal far more than it really does."], "caution": "Some of these results are doubtful; see the notes after them.", "values": {"conductivity_W_per_m_K": null}, "structure": {"cell": {"a": 8.422}, "sites": [["Rb", "8c", 0.25, 0.25, 0.25], ["Co", "4a", 0, 0, 0], ["F", "24e", 0.2125, 0, 0]], "relaxed_in": "r²SCAN+U (U = 2.3 eV on Co)", "starting_structure": "a calculated one from the Materials Project"}, "ground_state": {"method": "r²SCAN+U", "program": "dft", "energy_above_hull_meV_per_atom": 0, "magnetic_order": "ferromagnetic", "kind_of_order_is_decided_in_this_method": false}, "notes_on_the_results": {"notes": ["Those differ slightly, which adds to the error of any difference between the runs, and can by itself fail a check.", "The conductivity isn't settled, since at 600 K the calculated widths of its phonons are on average 20.5% of their frequencies, counting none as over 100%, and we trust this perturbation theory only up to 8%. Without four-phonon scattering, whose calculated rates are unsure once they are so high, the mean width would be 2.3%. The fitted force constants give no imaginary phonon.", "The solution itself came to 0.79 W/(m K), as a mean over directions. That and the figures below may be far off, and count as no values. In our tests, crystals that were too anharmonic mostly came out at 0.4 to 0.9 times their measured conductivities, but CuI at 4 times. The force constants were fitted to the forces in 56 randomly displaced supercells, with Born charges found by perturbation theory with PBEsol+U, on the crystal as relaxed in that, with a U of 3.32 eV on Co.", "The forces are those of the ferromagnetic state that was calculated, at 0 K. Its spins or orbitals then have less symmetry than the crystal, so the fit averages the force constants over their domains, and misses the harmonic forces by 5.9%. Heat that the spins carry is left out, and so is their scattering of phonons. That scattering would lower the lattice's part, above all where the spins are disordered. In our test at 300 K, MnF₂, MnO and MnTe, and NiO and Fe₂O₃ with a U, came out at 0.7 to 1.4 times their measured conductivities, but Cr₂O₃ at 3.4 times.", "The heat capacity is 2.38 MJ/(m³ K). In displacements as large as classical thermal motion's, the cubic forces are 27% of the harmonic ones. The strongest bonds set that figure, which says little of a loosely held atom. Over all the modes, most of which carry little heat, the phonons' widths are on average 20.5% of their frequencies, and would be 2.3% without four-phonon scattering. Four-phonon collisions make 38% of the scattering of those that carry the heat.", "Half of the heat is carried by phonons below 43 cm⁻¹, and nine tenths below 82, in a spectrum that reaches 664 and whose widest gap runs from 347 to 462. Half is carried by free paths of over 3.4 nm, in modes that hold 2.0% of the heat capacity. Half is carried by phonons that are faster than 1.6 km/s, and half by those that live longer than 2.1 ps. These medians follow whichever modes still carry the heat, so more scattering can raise them.", "By frequency, 16% of the heat is carried below 20 cm⁻¹, and from there, in steps of 10 cm⁻¹, the shares are 12, 15, 19, 13, 8, 5, 4 and 2%, with 5% above 100. By branch, counted from the lowest at each wavevector, the first 6 carry 27, 26, 32, 2, 4 and 4%, and the other 21 together 5%.", "These are the 8 modes with the largest shares of the heat on this mesh of 1,331 wavevectors, each with its number of equivalent wavevectors, its frequency, speed and lifetime, and their joint share: branch 3 at q = (1/11, 1/11, 1/11), ×8, 19 cm⁻¹, 3.1 km/s, 9.3 ps, 5.2%; branch 3 at q = (3/11, 1/11, 1/11), ×24, 35 cm⁻¹, 2.9 km/s, 3.2 ps, 3.3%; branch 3 at q = (2/11, 0, 0), ×6, 21 cm⁻¹, 2.9 km/s, 9.7 ps, 3.3%; branch 2 at q = (1/11, 1/11, 1/11), ×8, 10 cm⁻¹, 1.6 km/s, 15 ps, 2.2%; branch 1 at q = (1/11, 1/11, 1/11), ×8, 10 cm⁻¹, 1.6 km/s, 15 ps, 2.2%; branch 3 at q = (4/11, 2/11, 0), ×24, 47 cm⁻¹, 2.7 km/s, 2.7 ps, 2.2%; branch 1 at q = (3/11, 1/11, 1/11), ×24, 20 cm⁻¹, 1.7 km/s, 5.5 ps, 2.0%; branch 3 at q = (3/11, 3/11, 1/11), ×24, 46 cm⁻¹, 2.7 km/s, 2.3 ps, 2.0%. The modes nearest Γ also stand for the longer waves that the mesh misses, so their shares, and those of the lowest frequencies, depend on the mesh. The four-phonon rates are sampled at random, so the lifetime and share of a mode that is scattered mostly that way can be far off.", "It would be 126% higher without four-phonon scattering, the same with one isotope of each element, and the same by relaxation times, which treat every collision as resisting the flow. The rise without four-phonon scattering is more than those collisions' share suggests, partly since it rests on modes with little other scattering, which are sampled coarsely. Tunnelling between modes gives 36% of it, or 0.28 W/(m K), which is left out of the shares of the heat above. Our own correction for the longest sound waves, which phono3py's mesh samples poorly, gives 5% of the conductivity. In grains of 100 nm, whose walls scatter every phonon, it is 0.75 W/(m K), or 95% as much. That includes 0.28 W/(m K) of tunnelling, which was calculated again with the walls' scattering added to the modes' widths. Of the heat in those grains, tunnelling aside, half is carried below 46 cm⁻¹ and nine tenths below 83, and the lowest three branches carry 84%. Tunnelling isn't calculated again for the mean values without four-phonon scattering and with one isotope of each element, but is held at 0.28 W/(m K).", "By the fitted force constants, the lowest optical mode at Γ is 86 cm⁻¹, with 100% of its kinetic energy on Rb; and the lowest mode of the waves that double the cell, at L, is 40 cm⁻¹, moving the atoms mostly across the wavevector, with 45% of its kinetic energy on Rb, 35% on F and 20% on Co. Under 40 cm⁻¹ the fit can be off by tens of cm⁻¹, and can hide a weak instability. A mode can be low because its atoms are heavy, so these shares needn't show which atom is held most loosely.", "At 600 K its phonons are strongly damped. Heat then also shifts their frequencies, which is left out, and can change the value by a third or more.", "A separate calculation of its harmonic spectrum, by frozen waves, found no imaginary mode at its own wavevectors.", "The remaining notes are on the crystal's structure and ground state.", "The crystal's relaxation began in space group I4/mmm with 9 atoms in the primitive cell, and ended within 0.03 Å of the higher symmetry of space group Fm-3m.", "The magnetic order is undecided, since the lowest states are too close to rank with confidence."]}, "run_times": {"this_property": ["Drawing of randomly displaced supercells: 1 s on 4 vCPUs (AMD EPYC).", "r²SCAN+U single point, 43 runs (spin-polarised): from 12 s (45 atoms, 4 k-points) to 1.7 min (45 atoms, 9 k-points) on 16 vCPUs (AMD EPYC), summing to 34 min.", "r²SCAN+U single point, 16 runs (spin-polarised): from 30 s to 1.9 min (both of those: 36 atoms, 4 k-points) on 4 vCPUs (AMD EPYC), summing to 16 min.", "r²SCAN+U single point (45 atoms, 4 k-points, spin-polarised): 7.6 min on 16 vCPUs (AMD EPYC).", "PBEsol+U single point (9 atoms, 4×4×4 k-mesh, spin-polarised): 6 s on 4 vCPUs (AMD EPYC).", "PBEsol+U search for the lowest filling of the orbitals, 2 runs (9 atoms, 16 k-points, spin-polarised, light settings): 4 to 35 s each on 4 vCPUs (AMD EPYC).", "PBEsol+U single point, 5 runs (9 atoms, spin-polarised): from 7 s (48 k-points, light settings) to 11 s (4×4×4 k-mesh) on 4 vCPUs (AMD EPYC), summing to 47 s.", "PBEsol+U relaxation (9 atoms, 4×4×4 k-mesh, spin-polarised, 6 steps): 23 s on 4 vCPUs (AMD EPYC).", "PBEsol+U relaxation (9 atoms, 294 k-points, spin-polarised, 2 steps): 13 s on 16 vCPUs (AMD EPYC).", "PBEsol+U single point with band energies, 2 runs (9 atoms, 294 k-points, spin-polarised): 10 s (bands at 58 k-points) and 32 s (bands at 136 k-points) on 16 vCPUs (AMD EPYC).", "PBEsol+U DFPT permittivity and Born charges with their ground state (9 atoms, 105 k-points, further k-points of its own for the field's response, spin-polarised): 95 s on 16 vCPUs (AMD EPYC).", "phono3py and FourPhonon, phonon Boltzmann transport with three-phonon scattering and randomly sampled four-phonon processes, after a fit of force constants to given forces (9 atoms, 1,331 three-phonon q-points): 58 s on 16 vCPUs (Intel Xeon).", "Together these used 13 vCPU-hours."]}}